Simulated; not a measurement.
{"formula": "In2GaBi", "space_group": "P2_1/m", "property": "electric field gradients and quadrupole couplings", "method": {"name": "r²SCAN+rVV10", "program": "dft", "known_error": "In our tests on 74 crystals, 83 quadrupole couplings of various elements lay typically 10% from the measured ones, and within 25% four times in five, though small ones can be far off."}, "notes": ["The gradients are for atoms at rest. Vzz is the tensor's principal value of largest size. A coupling is the size of eQVzz/h, for the isotope's tabulated quadrupole moment Q (Stone, IAEA, INDC(NDS)-0833, 2021, and for Bi arXiv:2503.19488). A site's number counts its element's sites in the structure's order. The gradients are calculated with harder PAW data than usual, which can change the gradients at elements other than Bi by about a tenth.", "Spin–orbit coupling is left out, which can move the gradients at and beside In and Bi. In our tests it moved some heavy elements' by next to nothing, and Bi's in Bi₂Se₃ by over half."], "caution": "Some of these results are doubtful; see the notes after them.", "values": {"sites": {"In1": {"Vzz_1e21_V_per_m2": -4.48, "asymmetry": 0.02, "isotope": "115In", "quadrupole_coupling_size_MHz": 83.6, "highest_NQR_line_MHz": 13.9}, "In2": {"Vzz_1e21_V_per_m2": -7.04, "asymmetry": 0.1, "isotope": "115In", "quadrupole_coupling_size_MHz": 131, "highest_NQR_line_MHz": 21.9}, "Ga": {"Vzz_1e21_V_per_m2": -5.62, "asymmetry": 0.43, "isotope": "69Ga", "quadrupole_coupling_size_MHz": 23.2, "highest_NQR_line_MHz": 12.0}, "Bi": {"Vzz_1e21_V_per_m2": -29.0, "asymmetry": 0.26, "Vzz_axis": "towards a neighbouring In", "isotope": "209Bi", "quadrupole_coupling_size_MHz": 296, "highest_NQR_line_MHz": 49.0}}}, "structure": {"cell": {"a": 4.496, "b": 5.153, "c": 8.99, "beta": 97.39}, "sites": [["In", "2e", -0.0923, 0.25, 0.0863], ["In", "2e", 0.3982, 0.25, 0.8228], ["Ga", "2e", 0.4217, 0.25, 0.2942], ["Bi", "2e", 0.8352, 0.25, 0.5646]], "relaxed_in": "r²SCAN+rVV10", "starting_structure": "a calculated one from the Alexandria database"}, "ground_state": {"method": "r²SCAN+rVV10", "program": "dft", "energy_above_hull_meV_per_atom": 78, "magnetic_order": "none"}, "notes_on_the_results": {"notes": ["By Löwdin's projections, Bi's p orbital along the axis of Vzz holds 1.05 electrons, and the two across it 0.97 each on average. These counts move charge from anions to cations, so they compare only between sites with like neighbours, and to about 0.03 electron. In our tests an imbalance of under 0.2 electron followed the gradient poorly.", "At In1, In2 and Ga, a coarser mesh of k-points may change the gradient by up to a quarter, or by 0.04 × 10²¹ V/m² where it is small.", "The remaining notes are on the crystal's structure and ground state.", "The crystal's relaxation moved far from the starting structure."]}, "run_times": {"this_property": ["r²SCAN+rVV10 single point with electric field gradients, 2 runs (8 atoms, 800 eV cutoff): 91 s (960 k-points) and 2.8 min (1,960 k-points) on 16 vCPUs (Intel Xeon).", "r²SCAN+rVV10 single point (8 atoms, 440 k-points): 21 s on 16 vCPUs (Intel Xeon).", "Together these used 74 vCPU-minutes."]}}